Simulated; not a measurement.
{"material": "amorphous Co₆₃Zr₁₄Y₁₂Fe₁₁", "nominal_atomic_percent": {"Co": 63.0, "Fe": 11.0, "Y": 12.0, "Zr": 14.0}, "how_its_cells_were_made": "The learned potential PET-OMat-S 1.0 cooled 4 melts of about 100 atoms (starting temperature 1800 to 2000 K) at 14 to 16 K/ps, with its pressure corrected to DFT's, to 45% of their starting temperature, and then to 300 K in a few ps. VASP, in r²SCAN at one k-point, with collinear spin from a ferromagnetic start, then relaxed each glass's atoms and volume at 0 K. So fast a quench leaves more disorder than a real glass has, and the composition may really crystallise or unmix.", "cell": "Number 4 of 4. One cell's values scatter about the glass's.", "atoms_in_the_cell": {"Co": 64, "Fe": 11, "Y": 12, "Zr": 14}, "structure": {"method": "A learned potential's quench, relaxed in r²SCAN by VASP.", "cubic_cell_side_angstrom": 11.429, "positions_angstrom": {"Co": [[3.97, 8.84, 4.34], [2.17, 3.73, 11.08], [2.43, 3.22, 5.9], [8.77, 2.47, 3.31], [9.1, 11.17, 4.18], [6.51, 3.68, 10.41], [9.08, 7.79, 8.76], [3.84, 7.27, 11.26], [1.12, 1.45, 5.15], [9.47, 6.91, 11.19], [2.37, 2.04, 3.45], [0.56, 7.67, 0.35], [5.27, 9.28, 6.14], [8.27, 2.73, 9.18], [4.29, 2.46, 10.77], [0.61, 3.69, 1.93], [5.85, 7.05, 5.36], [5.89, 7.56, 0.78], [1.63, 7.19, 7.92], [11.03, 11.24, 0.12], [8.54, 3.95, 5.18], [11.34, 8.9, 8.02], [0.96, 9.86, 1.42], [9.96, 7.2, 3.61], [4.47, 4.42, 9.24], [3.4, 7.4, 6.14], [6.64, 7.93, 7.41], [4.46, 4.97, 0.06], [3.23, 3.39, 1.73], [2.59, 6.91, 3.96], [5.3, 5.85, 7.25], [9.7, 4.73, 3.23], [9.61, 1.78, 5.41], [4.34, 1.01, 2.73], [4.38, 3.25, 4.09], [6.73, 4.2, 8.09], [10.93, 2.98, 9.31], [9.94, 3.88, 7.04], [0.67, 4.82, 8.46], [1.1, 5.2, 6.07], [5.28, 10.78, 3.92], [9.6, 10.45, 8.25], [0.19, 2.34, 11.37], [7.73, 8.6, 11.39], [7.16, 1.38, 10.8], [11.29, 3.45, 4.63], [4.69, 3.42, 6.85], [8.48, 10.76, 11.04], [0.26, 2.43, 7.05], [3.79, 5.23, 5.37], [7.52, 2.53, 6.81], [8.29, 6.5, 1.95], [10.68, 6.49, 7.41], [1.86, 0.54, 7.17], [10.88, 9.72, 3.93], [7.86, 6.22, 4.36], [10.1, 5.71, 5.41], [2.28, 4.37, 3.78], [3.18, 0.06, 9.15], [9.59, 1.2, 10.29], [4.8, 10.35, 8.11], [0.11, 5.02, 10.99], [7.35, 4.34, 2.98], [0.72, 7.9, 2.76]], "Fe": [[10.7, 6.06, 1.55], [11.39, 7.03, 9.64], [6.77, 5.27, 0.78], [7.95, 5.9, 6.92], [2.33, 5.9, 9.94], [2.22, 9.64, 7.38], [10.23, 9.22, 10.26], [0.43, 5.68, 3.71], [3.03, 5.28, 7.59], [9.52, 1.39, 7.76], [6.24, 4.59, 5.37]], "Y": [[11.03, 1.09, 2.68], [4.96, 5.84, 2.92], [6.61, 6.5, 9.8], [8.96, 8.43, 5.94], [5.22, 10.55, 11.19], [6.8, 8.7, 3.21], [2.36, 0.8, 0.57], [4.02, 0.73, 5.87], [9.76, 9.08, 1.66], [7.39, 11.19, 6.27], [9.13, 3.51, 0.66], [7.63, 0.29, 1.96]], "Zr": [[2.06, 5.83, 1.36], [5.77, 2.83, 1.45], [3.37, 8.75, 1.82], [6.59, 2.0, 4.4], [1.94, 9.24, 10.25], [0.35, 0.29, 9.13], [11.03, 10.98, 6.13], [5.64, 1.59, 8.71], [1.99, 10.55, 3.85], [4.16, 7.84, 8.62], [9.38, 5.09, 9.27], [2.54, 2.69, 8.67], [7.32, 9.78, 9.0], [0.73, 7.92, 5.52]]}}, "density": {"method": "The volume that VASP's r²SCAN gave after the learned potential's quench.", "known_error": "Against 31 measured amorphous metals it was 3% high on average, and its root-mean-square error in a change was 9%.", "g_per_cm3": 7.49}}